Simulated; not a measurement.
{"material": "amorphous SiO₂/largely crystalline HfO₂ with an oxide layer of 50% Dy and 50% Ra, at 3.6×10¹⁴ cations/cm²", "family": "thinner and thicker dipole layers between amorphous silica and largely crystalline hafnia", "design": {"dopant": "Ra", "codopant": "Dy", "share": 50, "cations": 4}, "added_cations_1e14_per_cm2": {"Dy": 1.81, "Ra": 1.81}, "method": "Learned potentials made this structure. NEP89 quenched the two films, and PET-MAD relaxed them, and then, with every mass set to 25 u, melted the middle of the stack at 5000 K, held it at 3200 K for 4.5 ps, cooled it to 1400 K in 9 ps and then to 100 K, and relaxed it. r²SCAN in our DFT code at 500 eV (PAW, Γ point, dipole correction) then relaxed it for up to 12 steps, towards 0.12 eV/Å. Atoms tagged 0 stayed where the potentials put them, and those tagged 2 moved as one body. The undoped stacks' and crystalline oxides' values were calculated beforehand in our DFT code, with the same PAW files. A threshold shift is the vacuum step of a blank, which is the same stack with a layer of HfO₂, less this stack's. The learned potential is poor for open 4f shells, so it melted Y in place of Dy, and only the DFT relaxation tells the two apart. There Dy is trivalent, with its 4f electrons held in the core, so their levels are left out of the gap. The blank's layer has as many cations as this one. What HSE06 adds to the blank is taken from a blank with eight. No cell was tested for whether bonds still join the silica to the hafnia.", "check_against_measurements": "At this dose the method failed its check. With La, Al and Y, mean shifts from the blank were 0.165 V off, where predicting no shift gives 0.166, though the three came out in the measured order. From the stack with no layer, which wasn't the check's zero, they were 0.05 V off. The measured values were interpolated or scaled from other doses, and the other elements and quantities are unchecked at this one. Measured with Dy alone, in other stacks: about −0.25 V from a 1 nm cap, of which an unknown share reached the interface (Van Elshocht et al., Journal of Vacuum Science and Technology B 27, 209, 2009). No measured shift was compared for Ra.", "limits": "There is no silicon channel, gate metal or fixed charge, and the layer was put at the interface by hand. The potentials have no explicit long-range electrostatics. PET-MAD's energies favour large dipoles more than r²SCAN's do, so it probably exaggerates differences between layers. The slab's free faces can set its gap. The melt's height is fixed by an assumed volume for each oxide, which the added thickness mostly repeats.", "note": "This is one small glass. Its step scatters from glass to glass by 0.6 to 1.2 V, depending on the layer, so only the mean of many is a prediction. A state's shares are as our DFT code divides it among the atoms, and another division would give other shares.", "caution": "Some of these results are doubtful; see the notes after them.", "zero_of_the_shifts": "The blank only adds HfO₂ to HfO₂, which should shift nothing, yet its vacuum step lies 0.21 ± 0.05 V from that of the stack with no layer, for an unknown cause. So the zero of these shifts is unsure by about that much, and those from the blank were mostly more negative than the measured ones.", "threshold_shift_of_all_cells_V": {"mean": -0.518, "standard_error": 0.079, "cells": 128, "mean_from_the_stack_with_no_layer": -0.305}, "r2SCAN": {"vacuum_step_hafnia_less_silica_eV": 0.007, "slab_gap_eV": 3.946, "highest_filled_state_shares": {"O": 0.95, "Si": 0.0, "Hf": 0.05, "Dy": 0.01, "Ra": 0.0}, "lowest_empty_state_shares": {"O": 0.66, "Si": 0.29, "Hf": 0.04, "Dy": 0.0, "Ra": 0.01}, "threshold_shift_V": -1.998, "largest_force_left_eV_per_angstrom": 0.082, "dopants": {"Dy": {"effective_coordination_number": 5.3, "oxygen_bond_angstrom": 2.238, "share_of_its_oxygens_on_Si": 0.09, "share_of_its_oxygens_on_Hf": 0.91}, "Ra": {"effective_coordination_number": 6.41, "oxygen_bond_angstrom": 2.831, "share_of_its_oxygens_on_Si": 0.36, "share_of_its_oxygens_on_Hf": 0.86}}, "Si_O_Si_bridges": 43, "oxygens_on_one_Si": 9, "O_O_bonds": 0}, "structure_from_the_learned_potentials": {"cell_angstrom": [10.5, 10.5, 28.0], "elements": "O O O Si O O O Si Si Si O O O O Si O O O O O O O O O O Si Si O O O Si Si O Si O O Si O O O Si Si Si O Si O O Si O O O O O O O O Si O Si O O Si Si O Si O Si Si O Si O O O Hf O O Hf O O Hf O O O Hf O O Hf Hf Hf O O Hf Hf O O O Hf Hf O O O O O O O Hf O Hf Hf Hf O O O O O O O Hf O O Hf O O Hf O Hf O O O Hf Hf O Hf O O O O O O O O Hf Hf O O O Dy O O Dy O Ra Ra", "tags": "100111011010110110000010100110101110001000001010011100100010110000110111221221111112122221112211212222122111121212221111221121111111212112222121111111111", "positions_angstrom": [[8.96, 7.731, 10.741], [8.244, 7.063, 5.061], [1.873, 1.411, 6.88], [4.53, 2.598, 13.884], [1.864, 6.414, 12.949], [2.23, 6.075, 10.22], [1.326, 9.439, 7.149], [7.484, 7.484, 10.15], [10.271, 2.97, 9.364], [7.905, 9.722, 8.356], [7.812, 2.352, 11.804], [9.821, 8.393, 6.339], [7.078, 9.04, 9.612], [1.613, 3.86, 11.978], [4.308, 3.884, 6.269], [2.105, 0.58, 11.87], [5.978, 3.037, 9.93], [9.495, 9.501, 8.686], [7.973, 9.884, 5.146], [5.726, 4.216, 5.546], [7.394, 2.097, 5.413], [3.8, 10.243, 7.374], [10.146, 1.668, 13.004], [7.485, 3.846, 7.462], [7.523, 6.144, 9.163], [7.238, 3.66, 5.85], [0.405, 1.994, 6.629], [1.238, 3.641, 9.434], [6.472, 4.656, 12.017], [1.698, 5.361, 7.616], [5.869, 6.114, 12.432], [2.68, 9.256, 7.997], [3.687, 3.95, 10.368], [1.96, 9.704, 11.09], [10.067, 1.892, 10.501], [7.784, 0.582, 7.476], [1.443, 4.853, 6.086], [3.001, 4.612, 5.575], [5.264, 2.367, 12.422], [8.394, 4.509, 5.071], [8.338, 4.94, 8.32], [3.43, 1.327, 7.27], [1.965, 6.646, 8.555], [0.536, 7.417, 8.612], [9.474, 8.877, 11.773], [4.382, 4.26, 7.873], [9.2, 4.168, 9.436], [0.031, 8.687, 7.742], [7.431, 8.528, 7.318], [2.362, 9.728, 9.514], [2.967, 8.48, 11.649], [6.094, 6.411, 14.011], [0.649, 3.451, 5.993], [0.347, 5.81, 5.282], [8.744, 10.372, 11.607], [4.195, 2.248, 6.182], [9.213, 5.822, 5.597], [9.158, 5.789, 7.224], [6.383, 3.114, 11.536], [9.852, 1.128, 5.749], [4.287, 6.209, 11.998], [2.153, 4.306, 10.558], [8.248, 0.815, 5.922], [3.086, 7.684, 7.936], [8.273, 8.459, 5.902], [10.147, 2.132, 8.025], [2.861, 6.882, 11.818], [4.544, 3.268, 9.184], [3.798, 1.894, 8.742], [9.159, 1.426, 11.733], [0.512, 9.077, 11.317], [6.508, 7.201, 11.408], [9.173, 1.053, 20.663], [5.25, 9.889, 21.364], [7.462, 6.58, 16.707], [3.976, 2.747, 22.562], [5.449, 6.21, 21.051], [9.906, 7.866, 17.359], [9.506, 7.949, 20.216], [3.837, 4.452, 18.473], [3.267, 2.534, 17.794], [9.975, 5.784, 18.868], [5.149, 4.446, 16.814], [2.869, 7.772, 22.308], [1.912, 0.585, 16.904], [1.081, 4.423, 20.868], [5.343, 2.677, 21.021], [7.803, 1.01, 22.2], [0.412, 6.419, 20.851], [9.842, 10.439, 18.635], [9.234, 8.391, 13.251], [1.63, 2.212, 13.124], [2.629, 4.426, 22.171], [3.43, 9.727, 22.756], [8.771, 3.475, 20.24], [7.24, 6.718, 20.098], [0.011, 2.621, 21.128], [3.313, 0.59, 18.558], [6.049, 8.158, 21.853], [6.898, 5.997, 22.549], [3.836, 4.33, 20.526], [6.364, 4.395, 20.644], [9.469, 2.453, 16.868], [8.763, 9.531, 22.162], [1.175, 8.368, 21.398], [0.877, 6.345, 17.519], [7.103, 1.252, 17.526], [8.936, 1.948, 18.681], [8.336, 7.07, 18.478], [8.024, 7.632, 21.723], [5.317, 2.86, 18.95], [9.172, 2.68, 22.681], [7.503, 8.888, 18.643], [1.498, 2.756, 22.734], [1.6, 6.181, 22.612], [1.153, 0.764, 21.193], [4.612, 0.475, 16.912], [6.305, 9.669, 17.381], [0.507, 6.11, 15.508], [4.933, 8.116, 16.867], [10.261, 9.86, 20.6], [3.903, 7.8, 20.65], [2.069, 9.611, 19.046], [5.441, 2.328, 17.021], [6.187, 0.067, 22.939], [5.505, 6.298, 15.988], [4.761, 9.634, 19.065], [5.701, 2.369, 14.989], [7.303, 9.326, 15.713], [3.514, 7.935, 18.618], [2.151, 5.261, 14.631], [2.169, 4.763, 17.21], [7.935, 4.323, 22.047], [3.593, 6.417, 15.305], [6.466, 0.948, 20.635], [1.971, 6.642, 19.271], [10.329, 9.741, 15.534], [6.697, 2.762, 22.53], [9.328, 6.056, 22.059], [3.853, 0.95, 20.686], [4.054, 6.038, 22.57], [0.616, 9.595, 17.327], [2.729, 1.146, 22.332], [3.718, 3.982, 13.942], [0.387, 2.39, 19.067], [3.347, 1.459, 14.014], [1.163, 2.712, 16.946], [4.719, 6.258, 18.779], [2.064, 8.045, 17.051], [9.011, 7.904, 15.274], [1.248, 3.296, 14.768], [8.4, 1.066, 14.949], [3.258, 9.318, 14.858]]}, "structure_after_r2SCAN": {"cell_angstrom": [10.5, 10.5, 28.0], "elements": "O O O Si O O O Si Si Si O O O O Si O O O O O O O O O O Si Si O O O Si Si O Si O O Si O O O Si Si Si O Si O O Si O O O O O O O O Si O Si O O Si Si O Si O Si Si O Si O O O Hf O O Hf O O Hf O O O Hf O O Hf Hf Hf O O Hf Hf O O O Hf Hf O O O O O O O Hf O Hf Hf Hf O O O O O O O Hf O O Hf O O Hf O Hf O O O Hf Hf O Hf O O O O O O O O Hf Hf O O O Dy O O Dy O Ra Ra", "tags": "100111011010110110000010100110101110001000001010011100100010110000110111221221111112122221112211212222122111121212221111221121111111212112222121111111111", "positions_angstrom": [[8.978, 7.717, 10.664], [8.244, 7.063, 5.061], [1.873, 1.411, 6.88], [4.445, 2.506, 13.776], [1.824, 6.405, 12.872], [2.236, 6.066, 10.182], [1.326, 9.439, 7.149], [7.484, 7.466, 10.141], [10.284, 2.969, 9.365], [7.905, 9.722, 8.356], [7.807, 2.282, 11.764], [9.821, 8.393, 6.339], [7.073, 9.032, 9.604], [1.46, 3.869, 11.901], [4.308, 3.884, 6.269], [2.068, 0.579, 11.82], [5.974, 3.034, 9.904], [9.495, 9.501, 8.686], [7.973, 9.884, 5.146], [5.726, 4.216, 5.546], [7.394, 2.097, 5.413], [3.8, 10.243, 7.374], [10.153, 1.662, 12.996], [7.485, 3.846, 7.462], [7.502, 6.132, 9.14], [7.238, 3.66, 5.85], [0.405, 1.994, 6.629], [1.261, 3.622, 9.369], [6.45, 4.588, 12.024], [1.698, 5.361, 7.616], [5.858, 6.063, 12.417], [2.68, 9.256, 7.997], [3.656, 3.935, 10.374], [1.968, 9.682, 11.089], [10.065, 1.875, 10.475], [7.784, 0.582, 7.476], [1.443, 4.853, 6.086], [3.001, 4.612, 5.575], [5.252, 2.258, 12.353], [8.394, 4.509, 5.071], [8.338, 4.94, 8.32], [3.43, 1.327, 7.27], [1.965, 6.646, 8.555], [0.536, 7.417, 8.612], [9.493, 8.818, 11.755], [4.382, 4.26, 7.873], [9.219, 4.176, 9.421], [0.031, 8.687, 7.742], [7.431, 8.528, 7.318], [2.345, 9.723, 9.504], [3.005, 8.47, 11.624], [6.036, 6.364, 13.992], [0.649, 3.451, 5.993], [0.347, 5.81, 5.282], [8.804, 10.329, 11.591], [4.195, 2.248, 6.182], [9.213, 5.822, 5.597], [9.158, 5.789, 7.224], [6.38, 3.051, 11.516], [9.852, 1.128, 5.749], [4.287, 6.18, 11.941], [2.116, 4.3, 10.537], [8.248, 0.815, 5.922], [3.086, 7.684, 7.936], [8.273, 8.459, 5.902], [10.147, 2.132, 8.025], [2.869, 6.872, 11.796], [4.529, 3.271, 9.196], [3.798, 1.894, 8.742], [9.197, 1.392, 11.727], [0.549, 8.986, 11.338], [6.537, 7.149, 11.409], [8.954, 1.036, 20.579], [5.031, 9.873, 21.279], [7.277, 6.553, 16.642], [3.757, 2.73, 22.477], [5.23, 6.194, 20.967], [9.708, 7.829, 17.259], [9.289, 7.938, 20.125], [3.633, 4.43, 18.395], [3.037, 2.51, 17.791], [9.773, 5.765, 18.789], [4.937, 4.416, 16.741], [2.65, 7.756, 22.223], [1.684, 0.578, 16.831], [0.862, 4.406, 20.784], [5.124, 2.66, 20.937], [7.584, 0.994, 22.115], [0.193, 6.403, 20.767], [9.643, 10.426, 18.548], [9.184, 8.258, 13.185], [1.656, 2.241, 13.114], [2.41, 4.409, 22.086], [3.211, 9.711, 22.672], [8.548, 3.459, 20.154], [7.022, 6.704, 20.01], [-0.208, 2.604, 21.044], [3.079, 0.566, 18.481], [5.83, 8.142, 21.768], [6.679, 5.981, 22.464], [3.616, 4.314, 20.441], [6.145, 4.379, 20.56], [9.262, 2.497, 16.81], [8.544, 9.515, 22.077], [0.956, 8.351, 21.314], [0.677, 6.324, 17.43], [6.91, 1.222, 17.442], [8.725, 1.93, 18.592], [8.142, 7.054, 18.408], [7.805, 7.615, 21.638], [5.136, 2.865, 18.86], [8.953, 2.663, 22.596], [7.307, 8.87, 18.514], [1.279, 2.739, 22.649], [1.381, 6.165, 22.528], [0.934, 0.748, 21.108], [4.406, 0.475, 16.842], [6.088, 9.66, 17.276], [0.372, 6.056, 15.405], [4.727, 8.098, 16.766], [10.042, 9.844, 20.515], [3.684, 7.784, 20.565], [1.838, 9.58, 18.964], [5.256, 2.302, 16.958], [5.968, 0.05, 22.854], [5.334, 6.266, 15.971], [4.538, 9.611, 18.972], [5.579, 2.449, 14.924], [7.04, 9.354, 15.576], [3.296, 7.916, 18.526], [1.974, 5.22, 14.57], [1.992, 4.746, 17.11], [7.716, 4.307, 21.962], [3.471, 6.316, 15.177], [6.247, 0.932, 20.55], [1.765, 6.61, 19.178], [10.045, 9.751, 15.476], [6.478, 2.746, 22.445], [9.109, 6.04, 21.974], [3.634, 0.934, 20.601], [3.835, 6.022, 22.486], [0.392, 9.573, 17.223], [2.51, 1.13, 22.247], [3.463, 3.792, 13.652], [0.18, 2.362, 19.001], [3.318, 1.334, 13.973], [0.951, 2.694, 16.907], [4.511, 6.244, 18.651], [1.858, 8.016, 16.955], [8.715, 7.963, 15.216], [1.138, 3.257, 14.74], [8.185, 1.177, 14.851], [3.059, 9.221, 14.787]]}, "notes_on_the_results": {"known_limit": "Where our DFT code holds a lanthanide's 4f shell in the core, it uses pslibrary's PAW files with an added f projector. That projector was set by agreement with VASP, so a repeat in VASP isn't wholly independent. "}, "run_times": ["melt and quench of 2 cells with the learned potential PET-MAD, 64 runs (153 atoms): 2,595 to 5,361 s each on 4 vCPUs (AMD EPYC, Intel Xeon).", "r²SCAN relaxation in our DFT code, 128 runs (153 atoms): 208 to 2,687 s each on 16 vCPUs (AMD EPYC, Intel Xeon).", "HSE06 single point in our DFT code, 4 runs (153 atoms): 413 to 945 s each on 16 vCPUs (AMD EPYC, Intel Xeon)."]}